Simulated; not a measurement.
{"formula": "YSF", "space_group": "Pnma", "property": "lattice thermal conductivity", "of": {"temperature_K": 600}, "method": {"name": "the phonons' Boltzmann equation with three-phonon, four-phonon and isotope scattering, and wave-like tunnelling between branches, on forces from r²SCAN", "program": "The DFT code, phono3py 4.13 and FourPhonon 1.3, with our own scripts for the force constants", "known_error": "In our tests near 300 K, some in PBEsol, crystals that were too anharmonic for this method or had imaginary modes came out at 0.3 to 4 times the measured value."}, "notes": ["The crystal is taken as perfectly ordered, and any mixing of its elements on one kind of site, as in a solid solution, would usually lower the conductivity, and greatly if their masses differ widely.", "Wavevectors q are in the reciprocal axes of the conventional cell.", "The remaining notes are on the crystal's structure and ground state.", "The gap in r²SCAN is typically 20 to 30% too narrow, by our tests."], "caution": "Some of these results are doubtful; see the notes after them.", "values": {"conductivity_W_per_m_K": null}, "structure": {"cell": {"a": 11.446, "b": 4.02, "c": 5.347}, "sites": [["Y", "4c", 0.1467, 0.25, 0.0271], ["S", "4c", 0.1803, 0.25, 0.5269], ["F", "4c", 0.446, 0.25, 0.5546]], "relaxed_in": "r²SCAN", "starting_structure": "a calculated one from the Open Quantum Materials Database"}, "ground_state": {"method": "r²SCAN", "program": "dft", "energy_above_hull_meV_per_atom": 30, "magnetic_order": "none"}, "notes_on_the_results": {"notes": ["The conductivity isn't settled, since at 600 K the calculated widths of its phonons are on average 8.1% of their frequencies, and we trust this perturbation theory only up to 8%. Without four-phonon scattering, whose calculated rates are unsure once they are so high, the mean width would be 5.2%. The fitted force constants give no imaginary phonon.", "The solution itself came to 2.08 W/(m K), as a mean over directions. That and the figures below may be far off, and count as no values. In our tests, crystals that were too anharmonic mostly came out at 0.4 to 0.9 times their measured conductivities, but CuI at 4 times. The force constants were fitted to the forces in 118 randomly displaced supercells, with Born charges found by perturbation theory with r²SCAN.", "By direction, the solution came to 1.39 W/(m K) along a, 2.74 along b and 2.10 along c.", "The heat capacity is 1.96 MJ/(m³ K). In displacements as large as classical thermal motion's, the cubic forces are 24% of the harmonic ones. The strongest bonds set that figure, which says little of a loosely held atom. Over all the modes, most of which carry little heat, the phonons' widths are on average 8.1% of their frequencies, and would be 5.2% without four-phonon scattering. Four-phonon collisions make 24% of the scattering of those that carry the heat.", "Half of the heat is carried by phonons below 60 cm⁻¹, and nine tenths below 224, in a spectrum that reaches 479. Half is carried by free paths of over 8.1 nm, in modes that hold 1.8% of the heat capacity. Half is carried by phonons that are faster than 2.6 km/s, and half by those that live longer than 2.8 ps. These medians follow whichever modes still carry the heat, so more scattering can raise them.", "By frequency, in steps of 50 cm⁻¹ from zero, the shares of the heat are 42, 24, 15, 8, 4, 2 and 3%, with 3% above 350. By branch, counted from the lowest at each wavevector, the first 6 carry 27, 19, 13, 6, 3 and 1%, and the other 30 together 32%.", "These are the 8 modes with the largest shares of the heat on this mesh of 715 wavevectors, each with its number of equivalent wavevectors, its frequency, speed and lifetime, and their joint share: branch 1 at q = (0, 1/13, 0), ×2, 17 cm⁻¹, 2.7 km/s, 92 ps, 3.7%; branch 2 at q = (0, 0, 1/11), ×2, 15 cm⁻¹, 2.6 km/s, 110 ps, 3.5%; branch 3 at q = (1/5, 0, 0), ×2, 26 cm⁻¹, 4.2 km/s, 20 ps, 1.8%; branch 2 at q = (1/5, 0, 1/11), ×4, 24 cm⁻¹, 3.1 km/s, 20 ps, 1.6%; branch 1 at q = (1/5, 0, 1/11), ×4, 24 cm⁻¹, 2.9 km/s, 23 ps, 1.6%; branch 1 at q = (1/5, 1/13, 0), ×4, 20 cm⁻¹, 2.5 km/s, 26 ps, 1.4%; branch 3 at q = (0, 0, 1/11), ×2, 39 cm⁻¹, 6.7 km/s, 6.8 ps, 1.4%; branch 4 at q = (1/5, 1/13, 1/11), ×8, 56 cm⁻¹, 4.3 km/s, 4.4 ps, 1.2%. The modes nearest Γ also stand for the longer waves that the mesh misses, so their shares, and those of the lowest frequencies, depend on the mesh. The four-phonon rates are sampled at random, so the lifetime and share of a mode that is scattered mostly that way can be far off.", "It would be 36% higher without four-phonon scattering, the same with one isotope of each element, and 2% lower by relaxation times, which treat every collision as resisting the flow. Tunnelling between modes gives 17% of it, or 0.35 W/(m K), which is left out of the shares of the heat above. Our own correction for the longest sound waves, which phono3py's mesh samples poorly, gives 9% of the conductivity. In grains of 100 nm, whose walls scatter every phonon, it is 1.77 W/(m K), or 85% as much. That includes 0.35 W/(m K) of tunnelling, which was calculated again with the walls' scattering added to the modes' widths. Of the heat in those grains, tunnelling aside, half is carried below 71 cm⁻¹ and nine tenths below 241, and the lowest three branches carry 51%. With tunnelling, the conductivity within such a grain is 1.18 W/(m K) along a, 2.36 along b and 1.77 along c. Tunnelling isn't calculated again for the mean values without four-phonon scattering and with one isotope of each element, but is held at 0.35 W/(m K).", "By the fitted force constants, the lowest optical mode at Γ is 34 cm⁻¹, moving the atoms mostly along c, with 65% of its kinetic energy on Y, 22% on S and 12% on F; and the lowest mode of the waves that double the cell, at q = (1/2, 0, 0), is 24 cm⁻¹, moving the atoms mostly along c, with 66% of its kinetic energy on Y, 23% on S and 11% on F. Under 40 cm⁻¹ the fit can be off by tens of cm⁻¹, and can hide a weak instability. A mode can be low because its atoms are heavy, so these shares needn't show which atom is held most loosely.", "At 600 K its phonons are strongly damped. Heat then also shifts their frequencies, which is left out, and can change the value by a third or more.", "A separate calculation of its harmonic spectrum, by frozen waves, found no imaginary mode at its own wavevectors.", "The remaining notes are on the crystal's structure and ground state.", "The crystal lies 30 meV per atom above another structure of this formula, one from the Materials Project in space group P4/nmm."]}, "run_times": {"this_property": ["Drawing of randomly displaced supercells: 1 s on 4 vCPUs (AMD EPYC).", "r²SCAN single point, 50 runs: from 5 s (60 atoms, 4 k-points) to 28 s (60 atoms, 2×2×2 k-mesh) on 16 vCPUs, summing to 11 min.", "r²SCAN single point, 72 runs: from 13 s (36 atoms, 3 k-points) to 32 s (60 atoms, 3 k-points) on 4 vCPUs (Intel Xeon), summing to 25 min.", "r²SCAN DFPT permittivity and Born charges with their ground state (12 atoms, 40 k-points, further k-points of its own for the field's response): 29 s on 16 vCPUs (Intel Xeon).", "phono3py and FourPhonon, phonon Boltzmann transport with three-phonon scattering and randomly sampled four-phonon processes, after a fit of force constants to given forces (12 atoms, 715 three-phonon q-points): 3.5 min on 16 vCPUs (AMD EPYC).", "Together these used 5.6 vCPU-hours."]}}